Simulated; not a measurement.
{"formula": "Ca2In9Ga", "space_group": "P4/mmm", "property": "optical response and colour of a metal", "method": {"name": "r²SCAN", "program": "dft", "known_error": "In our tests on 21 metals, its reflectance near 633 nm missed the measured one by 4 percentage points in the median, but by 19 to 28 in copper, TiN and AuAl₂, and in an earlier test by 38 in VN."}, "notes": ["The spectrum is that of independent particles, without local fields or spin–orbit coupling. The free electrons' damping isn't calculated, but taken as 0.1 eV. The transitions between bands are smeared by 0.1 eV, and their lifetimes, which would smooth peaks and dips, are left out.", "A reflectance is a flat surface's at normal incidence, and the colour is that of its mirror reflection in daylight. They and ε are means over polarisations. The film is free-standing and has that mean ε, and the sunlight is AM1.5G. The sphere is far smaller than the wavelength, and a value for a range is a mean over photon energy.", "The lowest plasmon is taken as the first energy at which ε₁ rises through zero with an ε₂ under 2, or under 5 if that zero is sharp. The strongest peak of energy loss can lie far higher. Over 8 eV ε₁ often grazes zero, so the plasmon can be many eV wide, and another zero could have counted. Its energy hasn't been tested against measurement."], "structure": {"cell": {"a": 4.655, "c": 14.036}, "sites": [["Ca", "2g", 0, 0, 0.3294], ["In", "1c", 0.5, 0.5, 0], ["In", "2e", 0, 0.5, 0.5], ["In", "2h", 0.5, 0.5, 0.3379], ["In", "4i", 0, 0.5, 0.1579], ["Ga", "1a", 0, 0, 0]], "relaxed_in": "r²SCAN", "starting_structure": "a calculated one from the Alexandria database"}, "values": {"unscreened_plasma_energy_of_free_electrons_eV": 5.88, "least_unscreened_plasma_energy_over_polarisations_eV": 4.75, "polarisation_of_plasmon_and_onset": "across c", "lowest_plasmon_eV": 11.49, "interband_onset_eV": null, "reflectance_percent": {"450 nm": 83, "550 nm": 86, "633 nm": 87, "650 nm": 87}, "permittivity_at_633_nm": {"ε1": -35, "ε2": 17}, "interband_ε2": {"0.5 eV": 168, "0.75 eV": 131, "1 eV": 91, "1.25 eV": 56, "1.5 eV": 38, "2 eV": 15, "3 eV": 6.2, "5 eV": 2.8}, "plasmonic_quality_−ε1/ε2_at_633_nm": 2.1, "colour_CIELAB": {"L*": 94, "a*": 0, "b*": 2, "C*": 2}, "sunlight_absorbed_by_an_opaque_piece_percent": 15, "daylight_through_a_10_nm_film_percent": 18, "width_of_hyperbolic_range_eV": 0.0, "absorption_of_a_small_sphere_in_water_um2_per_um3": {"400 to 700 nm": 7.3, "700 to 1350 nm": 1.3}, "mean_interband_ε2_from_800_to_2500_nm": 92}, "ground_state": {"method": "r²SCAN", "program": "dft", "energy_above_hull_meV_per_atom": 68, "magnetic_order": "none"}, "notes_on_the_results": {"notes": ["The free electrons' plasma energy is 5.88 eV (6.4 across c and 4.8 along c). The plasmon is given for light polarised across c, where the crystal conducts best. With the transitions between bands, the lowest plasmon lies at 11.49 eV, where that polarisation's ε₁ rises through zero and ε₂, with the free electrons' part, is 0.11.", "For light polarised across c, the ε₂ of the transitions between bands is already over 1 at 0.3 eV, the lowest energy that is looked at, so no onset is given. A clear window, in which it stays under 1 just above the plasmon, is looked for only where the plasmon lies under 5 eV.", "The absorption of a small sphere of it in water has no strong, clear peak between 0.5 and 5 eV, but rises to 145 μm² per μm³ by 5 eV. The sphere's plasmon needs ε₁ near −3.5 and a small ε₂."]}, "run_times": {"this_property": ["r²SCAN single point with independent-particle optics (12 atoms, 196 k-points, 98-point k-mesh for the optics, 171 bands, k·p interpolation between the k-points): 3.0 min on 4 vCPUs (Intel Xeon)."]}}